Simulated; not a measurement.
{"material": "amorphous SiO₂/largely crystalline HfO₂ with an oxide layer of 75% Ge and 25% Sc", "family": "dipole layers between amorphous silica and largely crystalline hafnia", "design": {"dopant": "Ge", "codopant": "Sc", "share": 25}, "added_cations_1e14_per_cm2": {"Ge": 5.44, "Sc": 1.81}, "method": "Learned potentials made this structure. NEP89 quenched the two films, and PET-MAD relaxed them, and then, with every mass set to 25 u, melted the middle of the stack at 5000 K, held it at 3200 K for 4.5 ps, cooled it to 1400 K in 9 ps and then to 100 K, and relaxed it. r²SCAN at 500 eV (PAW, Γ point, dipole correction) then relaxed it for up to 12 steps, towards 0.12 eV/Å. Atoms tagged 0 stayed where the potentials put them, and those tagged 2 moved as one body. The undoped stacks' and crystalline oxides' values were calculated beforehand in the DFT code, with the same PAW files. A threshold shift is the vacuum step of a blank, which is the same stack with a layer of HfO₂, less this stack's.", "check_against_measurements": "This method missed its check: for six elements, differences between mean shifts were 0.32 V off, where 0.25 was allowed and predicting no change gives 0.44. That supports a large change's direction, and not its size. The other quantities are unchecked. No measured shift was compared for Ge. Measured with Sc alone, in other stacks: −0.05 V for a whole film of its oxide, with fixed charge taken out (Adachi et al., ECS Transactions 11(4), 157, 2007).", "limits": "There is no silicon channel, gate metal or fixed charge, and the layer was put at the interface by hand. The potentials have no explicit long-range electrostatics. PET-MAD's energies favour large dipoles more than r²SCAN's do, so it probably exaggerates differences between layers. The slab's free faces can set its gap. The melt's height is fixed by an assumed volume for each oxide, which the added thickness mostly repeats.", "note": "This is one small glass. Its step scatters from glass to glass by 0.6 to 1.2 V, depending on the layer, so only the mean of many is a prediction. A state's shares are as the DFT code divides it among the atoms, and another division would give other shares.", "zero_of_the_shifts": "The blank only adds HfO₂ to HfO₂, which should shift nothing, yet its vacuum step lies 0.26 ± 0.05 V from that of the stack with no layer, for an unknown cause. So the zero of these shifts is unsure by about that much, and those from the blank were mostly more negative than the measured ones. This layer's mean shift is negative from the blank and positive from the stack with no layer, so the calculation doesn't show which way it moves a threshold.", "threshold_shift_of_all_cells_V": {"mean": -0.176, "standard_error": 0.079, "cells": 125, "mean_from_the_stack_with_no_layer": 0.093}, "r2SCAN": {"vacuum_step_hafnia_less_silica_eV": -1.12, "slab_gap_eV": 3.603, "highest_filled_state_shares": {"Si": 0.0, "O": 0.95, "Hf": 0.05, "Sc": 0.0, "Ge": 0.0}, "lowest_empty_state_shares": {"Si": 0.02, "O": 0.53, "Hf": 0.16, "Sc": 0.06, "Ge": 0.23}, "threshold_shift_V": -0.746, "largest_force_left_eV_per_angstrom": 0.204, "dopants": {"Ge": {"effective_coordination_number": 4.12, "oxygen_bond_angstrom": 1.767, "share_of_its_oxygens_on_Si": 0.33, "share_of_its_oxygens_on_Hf": 0.52}, "Sc": {"effective_coordination_number": 4.81, "oxygen_bond_angstrom": 2.104, "share_of_its_oxygens_on_Si": 0.33, "share_of_its_oxygens_on_Hf": 0.78}}, "Si_O_Si_bridges": 40, "oxygens_on_one_Si": 16, "O_O_bonds": 0}, "structure_from_the_learned_potentials": {"cell_angstrom": [10.5, 10.5, 29.0], "elements": "Si O O O O Si O Si O O O O O O O O Si O O O O Si Si O Si Si Si Si O O O O O O O O O Si O O O Si Si O O O Si O Si Si Si Si O O Si O O O O O O O Si Si O O Si Si O Si O O O O O O O Hf O O O O O O Hf Hf Hf Hf Hf Hf Hf O O Hf Hf Hf Hf Hf Hf Hf Hf Hf Hf O O O O O Hf O O O Hf O O Hf O O O O O O O O O O O O O Hf O O Hf O O O O O Hf O O O O O Sc Ge Ge O O O O Ge O Ge O O Sc Ge O O O O Ge O O O O", "tags": "00000110011001011111111110001000100000011011111001110100100101001111111022111212111212111222212111111221221221112122111222122212221122221112211211111111111111111111111", "positions_angstrom": [[9.438, 1.567, 7.328], [3.667, 6.087, 7.488], [10.252, 8.343, 5.708], [7.912, 2.169, 7.481], [0.241, 3.894, 8.609], [0.297, 7.001, 11.739], [9.13, 8.532, 20.15], [0.986, 3.529, 7.236], [6.335, 0.138, 7.243], [6.735, 5.556, 11.347], [6.282, 9.354, 13.487], [3.45, 8.221, 9.011], [4.907, 9.695, 5.351], [1.725, 2.604, 12.643], [9.073, 8.654, 8.207], [4.753, 4.781, 13.994], [8.391, 6.379, 17.302], [5.851, 0.266, 11.268], [0.518, 5.594, 10.875], [8.769, 10.109, 14.814], [1.673, 7.708, 12.239], [6.335, 6.92, 10.59], [8.569, 1.2, 14.446], [3.955, 6.893, 13.411], [10.049, 4.922, 9.702], [6.342, 1.71, 7.598], [2.511, 9.424, 8.421], [1.383, 8.343, 5.911], [2.526, 0.735, 16.143], [2.467, 2.821, 7.358], [5.47, 8.047, 7.291], [5.261, 2.635, 6.782], [6.714, 2.873, 11.408], [9.355, 0.16, 6.548], [1.267, 4.969, 6.562], [10.402, 2.577, 6.472], [9.43, 6.233, 8.948], [3.481, 10.419, 5.763], [10.253, 1.352, 8.722], [1.856, 10.396, 9.5], [5.408, 6.424, 9.363], [2.72, 5.62, 6.241], [2.766, 2.996, 11.386], [8.856, 4.134, 10.499], [5.88, 1.855, 9.155], [3.801, 9.606, 12.491], [3.427, 5.288, 13.209], [7.583, 8.795, 5.962], [6.082, 9.27, 6.427], [5.676, 1.804, 10.754], [5.416, 9.466, 12.152], [9.091, 7.705, 9.481], [2.229, 6.995, 5.477], [0.284, 0.798, 11.27], [9.071, 9.065, 6.619], [2.196, 9.582, 5.192], [1.289, 0.577, 13.876], [1.453, 8.596, 7.517], [3.56, 4.339, 5.575], [7.622, 7.739, 10.103], [3.37, 10.364, 7.403], [10.145, 8.058, 10.667], [4.518, 7.212, 8.3], [3.714, 2.834, 6.262], [3.19, 4.544, 11.778], [8.167, 4.378, 13.11], [0.516, 1.424, 12.721], [7.624, 4.204, 11.592], [1.838, 2.519, 10.127], [0.925, 1.174, 9.829], [4.156, 2.229, 11.176], [3.457, 1.497, 5.332], [0.3, 9.748, 21.781], [3.804, 1.974, 21.989], [10.141, 4.636, 15.399], [3.757, 0.37, 18.061], [7.815, 5.147, 16.294], [7.303, 0.502, 23.37], [5.529, 2.975, 20.248], [7.299, 9.748, 21.783], [6.892, 6.796, 14.332], [5.454, 8.351, 19.81], [2.058, 3.376, 19.96], [5.551, 6.909, 23.801], [7.294, 1.965, 19.719], [3.802, 0.5, 23.368], [9.041, 3.546, 16.98], [7.444, 9.31, 19.318], [1.78, 7.129, 18.416], [2.051, 8.339, 22.266], [9.052, 3.092, 22.285], [9.05, 4.466, 23.754], [2.053, 1.652, 23.805], [8.709, 5.803, 14.346], [5.552, 8.339, 22.265], [0.164, 9.927, 19.607], [1.985, 1.661, 18.04], [3.817, 9.627, 16.355], [5.19, 6.895, 18.145], [3.969, 4.225, 19.701], [3.759, 9.737, 19.657], [7.301, 5.758, 23.38], [3.801, 5.759, 23.379], [7.233, 2.977, 17.936], [9.051, 6.908, 23.8], [5.55, 9.713, 23.732], [7.897, 9.583, 17.353], [2.049, 4.466, 23.754], [5.552, 3.091, 22.286], [3.551, 6.112, 19.103], [6.115, 0.357, 19.506], [8.948, 1.999, 15.793], [0.301, 5.758, 23.378], [5.544, 0.03, 15.794], [3.799, 4.499, 21.8], [0.302, 0.502, 23.368], [1.969, 3.095, 15.644], [8.965, 7.389, 16.112], [0.342, 0.506, 17.756], [0.3, 4.5, 21.799], [5.551, 4.467, 23.754], [7.302, 4.5, 21.799], [2.084, 8.57, 20.074], [0.302, 1.977, 21.99], [9.054, 9.711, 23.733], [2.05, 6.908, 23.799], [1.944, 0.606, 19.753], [3.802, 7.222, 21.984], [0.3, 7.222, 21.982], [9.052, 8.338, 22.266], [7.26, 7.177, 18.177], [9.018, 3.181, 20.174], [2.053, 3.091, 22.285], [9.052, 1.651, 23.807], [7.301, 7.222, 21.982], [7.303, 1.976, 21.991], [2.012, 5.277, 13.988], [5.804, 3.023, 15.787], [0.16, 4.304, 19.65], [5.554, 1.651, 23.808], [2.052, 9.713, 23.734], [5.077, 5.484, 16.506], [0.903, 6.069, 19.706], [3.797, 9.747, 21.78], [7.005, 8.921, 15.214], [5.583, 3.81, 17.326], [2.891, 8.359, 13.291], [4.079, 1.697, 14.01], [9.552, 1.768, 13.272], [1.795, 5.904, 16.777], [3.563, 8.352, 17.922], [5.318, 6.265, 14.912], [3.958, 3.195, 17.923], [1.397, 4.771, 15.55], [5.498, 8.037, 11.384], [5.724, 4.986, 18.728], [9.705, 9.588, 16.651], [5.599, 1.57, 14.91], [9.332, 5.374, 18.194], [8.773, 0.478, 19.584], [7.048, 1.496, 13.95], [0.343, 8.524, 18.023], [2.448, 1.679, 14.675], [9.842, 6.741, 13.025], [2.633, 8.771, 14.947], [0.349, 3.202, 17.903], [5.225, 7.877, 15.989]]}, "structure_after_r2SCAN": {"cell_angstrom": [10.5, 10.5, 29.0], "elements": "Si O O O O Si O Si O O O O O O O O Si O O O O Si Si O Si Si Si Si O O O O O O O O O Si O O O Si Si O O O Si O Si Si Si Si O O Si O O O O O O O Si Si O O Si Si O Si O O O O O O O Hf O O O O O O Hf Hf Hf Hf Hf Hf Hf O O Hf Hf Hf Hf Hf Hf Hf Hf Hf Hf O O O O O Hf O O O Hf O O Hf O O O O O O O O O O O O O Hf O O Hf O O O O O Hf O O O O O Sc Ge Ge O O O O Ge O Ge O O Sc Ge O O O O Ge O O O O", "tags": "00000110011001011111111110001000100000011011111001110100100101001111111022111212111212111222212111111221221221112122111222122212221122221112211211111111111111111111111", "positions_angstrom": [[9.438, 1.567, 7.328], [3.667, 6.087, 7.488], [10.252, 8.343, 5.708], [7.912, 2.169, 7.481], [0.241, 3.894, 8.609], [0.079, 7.028, 11.794], [9.205, 7.69, 20.137], [0.986, 3.529, 7.236], [6.335, 0.138, 7.243], [6.811, 5.475, 11.307], [6.023, 9.158, 13.611], [3.45, 8.221, 9.011], [4.907, 9.695, 5.351], [1.775, 2.265, 12.654], [9.073, 8.654, 8.207], [4.608, 4.937, 13.968], [8.525, 5.705, 17.37], [5.939, 0.148, 11.334], [0.474, 5.679, 10.887], [8.849, 9.479, 14.783], [1.209, 8.069, 12.313], [6.269, 6.79, 10.547], [8.72, 0.595, 14.508], [3.483, 6.741, 12.534], [10.06, 4.934, 9.706], [6.342, 1.71, 7.598], [2.511, 9.424, 8.421], [1.383, 8.343, 5.911], [2.606, 0.241, 16.165], [2.467, 2.821, 7.358], [5.47, 8.047, 7.291], [5.261, 2.635, 6.782], [6.702, 2.778, 11.374], [9.355, 0.16, 6.548], [1.267, 4.969, 6.562], [10.402, 2.577, 6.472], [9.43, 6.233, 8.948], [3.481, 10.419, 5.763], [10.253, 1.352, 8.722], [1.83, 10.341, 9.508], [5.226, 6.311, 9.418], [2.72, 5.62, 6.241], [2.766, 2.738, 11.401], [8.894, 4.074, 10.474], [5.884, 1.757, 9.158], [3.721, 9.483, 12.257], [3.281, 5.244, 13.049], [7.583, 8.795, 5.962], [6.082, 9.27, 6.427], [5.693, 1.659, 10.756], [5.36, 9.351, 12.156], [8.93, 7.663, 9.437], [2.229, 6.995, 5.477], [0.227, 0.64, 11.244], [9.071, 9.065, 6.619], [2.196, 9.582, 5.192], [1.473, 0.139, 13.774], [1.453, 8.596, 7.517], [3.56, 4.339, 5.575], [7.375, 7.612, 9.729], [3.37, 10.364, 7.403], [9.71, 8.007, 10.81], [4.518, 7.212, 8.3], [3.714, 2.834, 6.262], [3.17, 4.251, 11.772], [8.188, 4.126, 13.07], [0.619, 1.061, 12.73], [7.648, 4.087, 11.544], [1.802, 2.412, 10.135], [0.88, 1.096, 9.838], [4.151, 1.976, 11.154], [3.457, 1.497, 5.332], [0.37, 8.844, 21.772], [3.874, 1.07, 21.981], [10.234, 4.029, 15.344], [3.75, -0.295, 18.133], [7.927, 4.547, 16.303], [7.373, -0.403, 23.361], [5.593, 2.152, 20.222], [7.369, 8.843, 21.774], [7.065, 6.438, 14.495], [5.54, 7.562, 19.909], [2.142, 2.509, 19.878], [5.621, 6.004, 23.792], [7.355, 1.204, 19.661], [3.872, -0.404, 23.36], [9.158, 2.923, 16.919], [7.532, 8.541, 19.342], [1.895, 6.388, 18.446], [2.121, 7.435, 22.257], [9.122, 2.188, 22.277], [9.12, 3.562, 23.746], [2.122, 0.747, 23.796], [8.858, 5.388, 14.404], [5.622, 7.434, 22.257], [0.218, 9.109, 19.643], [1.993, 0.913, 18.163], [3.891, 9.074, 16.383], [5.284, 6.197, 18.341], [4.059, 3.436, 19.68], [3.78, 8.992, 19.686], [7.37, 4.854, 23.371], [3.871, 4.854, 23.371], [7.308, 2.281, 17.879], [9.12, 6.003, 23.792], [5.62, 8.808, 23.724], [7.998, 8.882, 17.348], [2.119, 3.562, 23.746], [5.622, 2.186, 22.278], [3.64, 5.359, 19.164], [6.187, -0.43, 19.473], [9.106, 1.268, 15.913], [0.371, 4.853, 23.37], [5.61, -0.382, 15.988], [3.869, 3.594, 21.792], [0.372, -0.403, 23.36], [2.197, 2.686, 15.468], [9.253, 6.678, 16.253], [0.412, -0.255, 17.822], [0.37, 3.595, 21.79], [5.621, 3.562, 23.745], [7.372, 3.596, 21.791], [2.172, 7.742, 20.102], [0.372, 1.072, 21.981], [9.124, 8.807, 23.725], [2.12, 6.003, 23.79], [1.993, -0.223, 19.85], [3.871, 6.318, 21.975], [0.37, 6.317, 21.973], [9.122, 7.433, 22.257], [7.36, 6.501, 18.194], [9.093, 2.335, 20.152], [2.123, 2.186, 22.277], [9.122, 0.746, 23.799], [7.371, 6.317, 21.974], [7.373, 1.072, 21.982], [1.935, 5.103, 13.948], [5.884, 2.624, 15.667], [0.221, 3.514, 19.648], [5.624, 0.747, 23.799], [2.122, 8.809, 23.725], [5.277, 4.949, 16.593], [1.042, 5.232, 19.682], [3.866, 8.842, 21.772], [6.97, 8.574, 15.191], [5.732, 3.196, 17.322], [2.765, 8.255, 13.048], [4.228, 1.162, 14.021], [9.69, 1.295, 13.414], [1.895, 5.274, 16.761], [3.671, 7.674, 17.944], [5.522, 5.869, 15.118], [4.131, 2.537, 17.865], [1.495, 4.277, 15.424], [5.63, 7.93, 11.453], [5.842, 4.285, 18.817], [9.792, 8.818, 16.652], [5.722, 1.063, 14.949], [9.379, 4.637, 18.278], [8.836, -0.335, 19.633], [7.211, 0.976, 14.048], [0.464, 7.778, 18.055], [2.603, 1.176, 14.687], [9.767, 6.525, 13.109], [2.885, 8.388, 14.79], [0.416, 2.488, 17.865], [5.293, 7.44, 15.989]]}, "run_times": ["melt and quench of 2 cells with the learned potential PET-MAD, 64 runs (167 atoms): 2,068 to 11,118 s each on 4 vCPUs (AMD EPYC, Intel Xeon).", "r²SCAN relaxation, 128 runs (167 atoms): 99 to 1,210 s each on 16 vCPUs (AMD EPYC, Intel Xeon).", "HSE06 single point, 4 runs (167 atoms): 429 to 736 s each on 16 vCPUs (AMD EPYC)."]}